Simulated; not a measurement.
{"formula": "PaTeClO6", "space_group": "Imma", "property": "refractive index and optical absorption", "method": {"name": "r²SCAN by independent particles, moved to HSE06's gap, without excitons, local fields, phonons or spin–orbit coupling", "program": "dft", "known_error": "In our tests on 54 crystals with direct gaps over 1.2 eV, it missed the refractive index measured below the gap by 3% on average, while Abbe numbers were about a quarter too high, and absorption near the edge was often only half the measured."}, "notes": ["If p, d or f levels of Pa and Te form a band edge, spin–orbit coupling mixes them, which can brighten a weak or forbidden transition, though not one that parity forbids, and can shrink the spread between polarisations. r²SCAN misplaces the f levels of Pa, so the transitions from or to them are unreliable.", "The onsets share the error of HSE06's gap. In our three tests on gaps that end in an empty f level, HSE06 without spin–orbit coupling lay 0 to 1.1 eV above the measured optical gap.", "Coordinates of k are in the reciprocal axes of the conventional cell.", "The remaining notes are on the crystal's structure and ground state.", "Few compounds of Pa have been made, so a missing competing phase is likelier than usual.", "Where empty 5f levels set the gap, that in r²SCAN can be far narrower than a hybrid functional's, and we haven't tested it against measurement."], "caution": "Some of these results are doubtful; see the notes after them.", "structure": {"cell": {"a": 7.229, "b": 8.684, "c": 10.422}, "sites": [["Pa", "4a", 0, 0, 0], ["Te", "4c", 0.25, 0.25, 0.25], ["Cl", "4e", 0, 0.25, 0.7407], ["O", "4e", 0, 0.25, 0.3156], ["O", "4e", 0, 0.25, 0.9028], ["O", "16j", 0.1946, 0.0951, 0.1253]], "relaxed_in": "r²SCAN", "starting_structure": "a calculated one from the Alexandria database"}, "values": {"refractive_index_at_long_wavelengths": 1.82, "electronic_permittivity": 3.3, "refractive_index_at_589_nm": 1.86, "refractive_index_at_589_nm_by_polarisation": {"along a": 1.84, "along b": 1.8, "along c": 1.92}, "birefringence_at_long_wavelengths": 0.116, "birefringence_at_589_nm": 0.119, "abbe_number": 29, "onset_of_direct_absorption_at_1_per_μm_eV": 4.2, "onset_above_band_gap_eV": 0.74, "onset_of_direct_absorption_at_10_per_μm_eV": 4.8, "direct_absorption_at_589_nm_per_μm": 0, "efficiency_of_an_ideal_solar_cell_0.5_μm_thick_by_direct_absorption_percent": 0.1}, "ground_state": {"method": "r²SCAN", "program": "dft", "energy_above_hull_meV_per_atom": 90, "magnetic_order": "none"}, "notes_on_the_results": {"notes": ["Every transition is moved up by 1.10 eV, which makes the least direct gap 3.46 eV, as in HSE06. That is also its band gap.", "The transition across r²SCAN's least direct gap, at the zone-boundary point k = (0, 0, 1), is forbidden or nearly so: its Kane energy 2|p|²/m is under 0.01 eV. No transition at that point up to 3.0 eV higher has a mean Kane energy of 1 eV.", "Direct absorption that is under 1 per μm, but can still matter in a thick piece, begins at the least direct gap of 3.46 eV.", "Some polarisation reaches 1 per μm at 4.17 eV, and at 4.31 eV all of them do, a spread of 0.15 eV. By axis, it is first reached at 4.19 eV along a, 4.17 eV along b and 4.31 eV along c.", "Up to 10 eV, the mean ε₂, smoothed by 0.1 eV, has peaks of 1.3 at 5.0 eV, 2.4 at 6.3 eV, 2.2 at 7.5 eV and 3.8 at 9.4 eV.", "Spin–orbit coupling, which is left out, widens the least direct gap by 0.06 eV, and may move the onsets by as much."]}, "run_times": {"this_property": ["HSE06 single point with band energies (18 atoms, 45 k-points, bands at 5 k-points): 3.0 min on 16 vCPUs (Intel Xeon).", "r²SCAN single point with independent-particle optics (18 atoms, 48 k-points, 12-point k-mesh for the optics, 161 bands, k·p interpolation between the k-points): 1.9 min on 4 vCPUs (Intel Xeon).", "r²SCAN single point with independent-particle optics (18 atoms, 48 k-points, 1 k-point for the optics, 53 empty bands): 37 s on 4 vCPUs (Intel Xeon).", "Together these used 57 vCPU-minutes."]}}